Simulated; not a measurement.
{"formula": "Li3TaO4", "space_group": "P2/c", "property": "Seebeck coefficient against doping and temperature", "of": {"carriers": "holes"}, "method": {"name": "Boltzmann equation at a constant relaxation time, on r²SCAN's bands with spin–orbit coupling", "program": "The DFT code and BoltzTraP2 26.3.1", "known_error": "In our only tests with gaps over 1 eV in r²SCAN, on three oxides and TiCoSb, whose gaps reach 2.2 eV, it fell short of all 14 measured coefficients, typically by a third."}, "notes": ["BoltzTraP2 interpolated the bands from 215 k-points that symmetry leaves distinct, and misses further points near the edges by about 2 meV.", "Each mass is that of one parabolic band with as many holes and the same conductivity or Seebeck coefficient.", "The values without an axis are for grains of all orientations side by side. In so low a symmetry the axes are the conductivity's principal ones, which are found anew at each doping and temperature.", "While one sign of carrier conducts, the coefficient depends on how the relaxation time changes with energy, and not on its length. The second set of values has scattering in proportion to the density of states, which in doped crystals missed measurements by more, nearly always falling short, and sometimes had the wrong sign.", "Doping only moves the Fermi level in the static crystal's bands, which is crude at 10²¹ per cm³. Phonon drag and polarons are left out, and whether the crystal can be so doped or so heated isn't calculated.", "The remaining notes are on the crystal's structure and ground state.", "A crystal with this formula and space group has been made, but this one began from another, predicted structure, and needn't have the same arrangement of atoms.", "In a wide-gap oxide of Ti, V, Nb, Ta, Mo or W, the gap in r²SCAN is typically 0 to 15% below the measured edge of absorption, by our tests."], "caution": "Some of these results are doubtful; see the notes after them.", "structure": {"cell": {"a": 5.106, "b": 6.03, "c": 5.107, "beta": 108.66}, "sites": [["Li", "2e", 0, 0.082, 0.25], ["Li", "2e", 0, 0.6318, 0.25], ["Li", "2f", 0.5, 0.8753, 0.25], ["Ta", "2f", 0.5, 0.3444, 0.25], ["O", "4g", 0.2569, 0.1366, 0.019], ["O", "4g", 0.276, 0.3921, 0.4997]], "relaxed_in": "r²SCAN", "starting_structure": "a calculated one from the Open Quantum Materials Database"}, "values": {"net_doping_per_cm3": [1e+18, 1e+19, 1e+20, 1e+21], "seebeck_coefficient_microvolt_per_K": {"300 K": [721, 523, 325, 139], "600 K": [815, 616, 419, 227], "900 K": [870, 672, 474, 279]}, "seebeck_coefficient_with_scattering_by_density_of_states_microvolt_per_K": {"300 K": [673, 474, 278, 91], "600 K": [755, 557, 359, 165], "900 K": [812, 614, 416, 221]}, "seebeck_coefficient_by_axis_microvolt_per_K": {"best conducting": {"300 K": [713, 514, 316, 121], "600 K": [789, 591, 393, 200], "900 K": [844, 646, 448, 254]}, "second": {"300 K": [733, 535, 340, 165], "600 K": [834, 636, 438, 245], "900 K": [880, 682, 484, 286]}, "third": {"300 K": [746, 548, 352, 185], "600 K": [873, 675, 477, 286], "900 K": [920, 722, 523, 327]}}, "conductivity_over_relaxation_time_1e18_per_ohm_m_s": {"300 K": [0.0096, 0.096, 0.95, 8.1], "600 K": [0.0061, 0.061, 0.6, 5.5], "900 K": [0.0044, 0.044, 0.44, 4.1]}, "conductivity_over_relaxation_time_by_axis_1e18_per_ohm_m_s": {"best conducting": {"300 K": [0.019, 0.19, 1.9, 16], "600 K": [0.01, 0.1, 1.0, 9.0], "900 K": [0.0067, 0.067, 0.66, 6.1]}, "second": {"300 K": [0.0067, 0.067, 0.65, 5.9], "600 K": [0.0049, 0.049, 0.49, 4.6], "900 K": [0.0038, 0.038, 0.38, 3.7]}, "third": {"300 K": [0.0031, 0.031, 0.31, 2.8], "600 K": [0.0029, 0.029, 0.28, 2.8], "900 K": [0.0027, 0.027, 0.27, 2.7]}}, "fermi_level_below_the_valence_band_top_eV": {"300 K": [-0.16, -0.1, -0.04, 0.04], "600 K": [-0.38, -0.26, -0.14, -0.02], "900 K": [-0.63, -0.45, -0.27, -0.09]}, "conductivity_mass_in_electron_masses": {"300 K": [2.9, 2.9, 3.0, 3.5], "600 K": [4.7, 4.7, 4.7, 5.1], "900 K": [6.4, 6.4, 6.5, 6.8]}, "seebeck_mass_in_electron_masses": {"300 K": [5.8, 5.8, 5.8, 5.5], "600 K": [6.0, 6.0, 6.0, 6.1], "900 K": [6.2, 6.2, 6.2, 6.2]}, "highest_power_factor_over_relaxation_time_1e10_W_per_m_K2_s": {"300 K": 16, "600 K": 28, "900 K": 32}, "doping_at_that_power_factor_per_cm3": {"300 K": 6e+20, "600 K": 1e+21, "900 K": 1e+21}, "seebeck_coefficient_at_that_power_factor_microvolt_per_K": {"300 K": 173, "600 K": 227, "900 K": 279}, "gap_of_these_bands_eV": 5.01}, "ground_state": {"method": "r²SCAN", "program": "dft", "energy_above_hull_meV_per_atom": 0, "magnetic_order": "none"}, "notes_on_the_results": {"notes": ["The bands have a gap of 5.01 eV, against a gap of 5.03 eV without spin–orbit coupling.", "Within 0.3 eV of their top, the valence bands have maxima at a point near k = (0.07, 0, −0.26) (2 valleys), at a point near k = (0.39, 0.5, −0.4) (2 valleys, 0.08 eV lower), at a point near k = (0.17, 0, −0.21) (2 valleys, 0.12 eV lower), at Γ (one valley, 0.14 eV lower) and further off at other points. Here k is in the reciprocal axes of the conventional cell. Valleys with a barrier of under 15 meV between them count as one.", "The highest power factor is sought among the dopings of 10¹⁷ to 10²¹ per cm³ that give the coefficient the carriers' own sign, and leave the Fermi level within 0.5 eV of the gap. At 600 and 900 K it is still rising at one of those limits."]}, "run_times": {"this_property": ["r²SCAN+SOC single point with band energies, 2 runs (16 atoms, 60 k-points): 17 s (bands at 87 k-points) and 25 s (bands at 168 k-points) on 16 vCPUs (AMD EPYC).", "BoltzTraP2, band interpolation and Boltzmann transport (16 atoms, 16 bands, 215 irreducible k-points): 8 s on 4 vCPUs (AMD EPYC).", "BoltzTraP2, band interpolation and search for valleys (16 atoms, 16 bands, 215 irreducible k-points): 3 s on 4 vCPUs (AMD EPYC).", "Together these used 12 vCPU-minutes."]}}